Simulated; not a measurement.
{"formula": "NiPd3Au4", "space_group": "I4/mmm", "property": "magnetic moments under pressure", "method": {"name": "r²SCAN, from cells of slightly less and more volume with the shape and atoms relaxed, at 0 K", "program": "dft", "known_error": "In our tests of r²SCAN on three strongly magnetic metals, the net moment's fall with pressure was within 12% of the measured one in two of them, but three times too small in YFe₂, and in 29 crystals whose d ln m/d ln V was 1 or more, another meta-GGA found no magnetic order in half, and typically differed by a factor of two in the rest."}, "notes": ["The values leave out spin–orbit coupling.", "The remaining notes are on the crystal's structure and ground state.", "r²SCAN can give a metal moments that are too large, or that the real one lacks, and can choose the wrong order."], "caution": "Some of these results are doubtful; see the notes after them.", "structure": {"cell": {"a": 4.003, "c": 15.742}, "sites": [["Ni", "2a", 0, 0, 0], ["Pd", "2b", 0, 0, 0.5], ["Pd", "4e", 0, 0, 0.2506], ["Au", "8g", 0, 0.5, 0.122]], "relaxed_in": "r²SCAN", "starting_structure": "a calculated one from the Alexandria database"}, "values": {"log_moment_slope_with_log_volume": 1.14, "hydrostatic_bulk_modulus_GPa": 165}, "ground_state": {"method": "r²SCAN", "program": "dft", "energy_above_hull_meV_per_atom": 56, "magnetic_order": "antiferromagnetic"}, "notes_on_the_results": {"notes": ["With 2% less and more volume (steps of 0.02 in ln V), and the shape and atoms relaxed, in the same magnetic order, the pressure changes by +3.49 and −3.11 GPa, which is a bulk modulus of 165 GPa. Each 1% of volume changes a by 0.38% and c by 0.26%.", "The integral of the spin density's size, which is 0.16 μB per atom, changes by −2.32% when squeezed and by +2.22% when stretched, so d ln m/d ln V is 1.14.", "Its elastic constants didn't settle whether the structure is mechanically stable, and these results are for it with its symmetry kept.", "The remaining notes are on the crystal's structure and ground state.", "Spin–orbit coupling takes the ground state's density of states at the Fermi level from 0.55 to 0.05 per eV per atom. So large a change may come from a sharp peak, and is then unreliable."]}, "run_times": {"this_property": ["r²SCAN relaxation in a fixed cell, 7 runs (16 atoms, 405 k-points, spin-polarised): from 2.9 min (3 steps) to 9.7 min (4 steps) on 16 vCPUs (AMD EPYC), summing to 41 min.", "r²SCAN relaxation in a fixed cell, 6 runs (16 atoms, 405 k-points, spin-polarised): from 8.3 min (2 steps) to 18 min (3 steps) on 32 vCPUs, summing to 77 min.", "Together these used 52 vCPU-hours."]}}